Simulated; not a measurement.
{"formula": "MgHfPd4Zn2", "space_group": "P4/mmm", "property": "orbital make-up of the electronic states", "method": {"name": "r²SCAN, with Löwdin's projections of the states", "program": "our DFT code", "known_error": "In our tests on 61 crystals, our DFT code and VASP agreed within 0.05 eV on a centre and 1 point on a share nine times in ten, but another choice of orbitals often changes a share by 10 to 60% of itself, and typically moves a centre by 0.1 eV, or by 0.3 for an early metal's d and 0.7 for a metal's p."}, "notes": ["Our DFT code projects the states on free atoms' orbitals, made orthogonal by Löwdin's method, and our own script averages over energy, so counts and shares are approximate.", "A shell's centre is the mean energy of the middle 80% of its filled states, over all its element's atoms, and its marks are the means around their 10% and 90% points. Its count includes its share of the bonds, so a formally empty shell has one too.", "In our tests against measurement (in arXiv:1505.05245 and arXiv:2007.11150), r²SCAN put the d states of Zn and Cd 1.6 to 3.2 eV too high.", "Energies are from the Fermi level, and states are counted down to −12 eV, or −17 for Hf 5d and Zn 3d. A shell may have gaps between its marks, so its centre is a mean and needn't be a level. Weight in a distant band can pull a mark far out, and the centre too.", "Densities of states are of both spins, and are converged to about 5%, except beside narrow peaks and in dips. Those at the Fermi level are averaged over about 0.1 eV, so beside a steep edge they take in its tail.", "These states are calculated without spin–orbit coupling, which would split Hf 5d."], "caution": "Some of these results are doubtful; see the notes after them.", "values": {"filled_shells": {"Hf 5d": {"electrons_per_atom": 3.0, "centre_eV": -3.24, "lower_mark_eV": -6.1, "upper_mark_eV": -0.4}, "Pd 4d": {"electrons_per_atom": 9.4, "centre_eV": -3.63, "lower_mark_eV": -5.1, "upper_mark_eV": -2.3}, "Zn 3d": {"electrons_per_atom": 10.0, "centre_eV": -7.46, "lower_mark_eV": -7.7, "upper_mark_eV": -6.9}}, "states_at_the_fermi_level_per_eV_per_atom": 0.43, "mean_states_per_eV_per_atom_in_ranges_from_the_fermi_level": {"−1.5 to 0 eV": 0.32, "−0.3 to 0 eV": 0.4, "0 to 0.3 eV": 0.43, "0 to 1.5 eV": 0.42}, "shares_at_the_fermi_level_percent": {"Hf 5d": 28, "Pd 4d": 23, "the rest": 49}, "states_at_the_fermi_level_per_eV_per_atom_of_its_element": {"Hf 5d": 0.95, "Pd 4d": 0.2, "Zn 3d": 0.008}}, "structure": {"cell": {"a": 4.549, "c": 5.95}, "sites": [["Mg", "1a", 0, 0, 0], ["Hf", "1d", 0.5, 0.5, 0.5], ["Pd", "4i", 0, 0.5, 0.2449], ["Zn", "1b", 0, 0, 0.5], ["Zn", "1c", 0.5, 0.5, 0]], "relaxed_in": "r²SCAN", "starting_structure": "a calculated one from the Open Quantum Materials Database"}, "ground_state": {"method": "r²SCAN", "program": "our DFT code", "energy_above_hull_meV_per_atom": 14, "magnetic_order": "none"}, "notes_on_the_results": {"notes": ["Within 1.5 eV of the Fermi level the density of states, per eV and atom and averaged over about 0.1 eV, is highest (0.53) at +0.65 eV. Within 1.5 eV of the Fermi level it is lowest (0.18) at −1.20 eV.", "The rest of the states lies in shells that aren't named, such as most elements' outer s, or in no orbital, as between the atoms. At the Fermi level it is so large that the named shells are a poor description. Most metals' empty p shells aren't projected on, so their neighbours' counts and shares take in part of that weight."]}, "run_times": {"this_property": ["Our DFT code, r²SCAN single point with density of states (8 atoms, 384 k-points, 2,475-point k-mesh for the density of states): 14 s on 16 vCPUs (AMD EPYC)."]}}